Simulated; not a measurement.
{"formula": "Y8Zn", "space_group": "I4/mmm", "property": "orbital make-up of the electronic states", "method": {"name": "r²SCAN, with Löwdin's projections of the states", "program": "our DFT code", "known_error": "In our tests on 61 crystals, our DFT code and VASP agreed within 0.05 eV on a centre and 1 point on a share nine times in ten, but another choice of orbitals often changes a share by 10 to 60% of itself, and typically moves a centre by 0.1 eV, or by 0.3 for an early metal's d and 0.7 for a metal's p."}, "notes": ["Our DFT code projects the states on free atoms' orbitals, made orthogonal by Löwdin's method, and our own script averages over energy, so counts and shares are approximate.", "A shell's centre is the mean energy of the middle 80% of its filled states, over all its element's atoms, and its marks are the means around their 10% and 90% points. Its count includes its share of the bonds, so a formally empty shell has one too.", "In our tests against measurement (in arXiv:1505.05245 and arXiv:2007.11150), r²SCAN put the d states of Zn and Cd 1.6 to 3.2 eV too high.", "Energies are from the Fermi level, and states are counted down to −17 eV. A shell may have gaps between its marks, so its centre is a mean and needn't be a level. Weight in a distant band can pull a mark far out, and the centre too.", "Densities of states are of both spins, and are converged to about 5%, except beside narrow peaks and in dips. Those at the Fermi level are averaged over about 0.1 eV, so beside a steep edge they take in its tail.", "The rest of the states lies in shells that aren't named, such as most elements' outer s, or in no orbital, as between the atoms. Most metals' empty p shells aren't projected on, so their neighbours' counts and shares take in part of that weight.", "The d shell of Y is wide enough to take in part of the neighbours' states, so its weight in the filled states and at the Fermi level can be too high."], "caution": "The crystal's structure or ground state is in some doubt; see the notes after the results.", "values": {"filled_shells": {"Y 4d": {"electrons_per_atom": 2.1, "centre_eV": -0.95, "lower_mark_eV": -2.3, "upper_mark_eV": -0.2}, "Zn 3d": {"electrons_per_atom": 10.0, "centre_eV": -6.69, "lower_mark_eV": -6.7, "upper_mark_eV": -6.6}}, "states_at_the_fermi_level_per_eV_per_atom": 1.1, "mean_states_per_eV_per_atom_in_ranges_from_the_fermi_level": {"−1.5 to 0 eV": 1.14, "−0.3 to 0 eV": 1.29, "0 to 0.3 eV": 1.14, "0 to 1.5 eV": 1.34}, "shares_at_the_fermi_level_percent": {"Y 4d": 83, "the rest": 17}, "states_at_the_fermi_level_per_eV_per_atom_of_its_element": {"Y 4d": 1.03, "Zn 3d": 0.008}}, "structure": {"cell": {"a": 10.695, "c": 4.875}, "sites": [["Y", "8h", 0.3391, 0.3391, 0], ["Y", "8i", 0.3305, 0, 0], ["Zn", "2a", 0, 0, 0]], "relaxed_in": "r²SCAN", "starting_structure": "a calculated one from the Alexandria database"}, "ground_state": {"method": "r²SCAN", "program": "our DFT code", "energy_above_hull_meV_per_atom": 162, "magnetic_order": "antiferromagnetic"}, "notes_on_the_results": {"notes": ["Within 1.5 eV of the Fermi level the density of states, per eV and atom and averaged over about 0.1 eV, is highest (1.60) at +0.55 eV. Within 1.5 eV of the Fermi level it is lowest (0.72) at the lower end of that range.", "The remaining notes are on the crystal's structure and ground state.", "DFT often gives a metal weak moments that the real one lacks, so this one's may not be real.", "In its magnetic order, a distortion strains the crystal by up to 0.3% and shifts atoms by up to 0.03 Å, which is averaged out in the structure that is given."]}, "run_times": {"this_property": ["Our DFT code, r²SCAN single point with density of states, with its SCF unconverged (36 atoms, 60 k-points, 315-point k-mesh for the density of states, spin-polarised): 7.2 min on 16 vCPUs (AMD EPYC).", "Our DFT code, r²SCAN single point with density of states (36 atoms, 60 k-points, 315-point k-mesh for the density of states, spin-polarised): 14 min on 32 vCPUs (Intel Xeon).", "Together these used 9.5 vCPU-hours."]}}